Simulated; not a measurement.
{"what": "Modifying a surface, as before an etch: OH replaced by Cl, on hydroxylated monoclinic HfO₂(001), with 7.6 bridging OH per nm²", "coverage": "1 exchange in the cell, which is 0.9 per nm², or 1/4 for each (1×1) cell of the unreconstructed face", "series": "The coverage changes, through 1, 2, 4, 6 and 8 in the cell.", "method": "Plane-wave PAW DFT in our DFT code, with a smooth cutoff centred on 570 eV, a Γ-centred 2×2 mesh, a dipole correction, and Gaussian smearing of 0.02 eV, extrapolated to zero. Slabs and gases were relaxed in r²SCAN+rVV10. RPBE, rev-vdW-DF2 and HSE06 are single points on the r²SCAN+rVV10 structures and lattice, and of those only rev-vdW-DF2 has dispersion. The cell keeps the untreated lattice, so a modified layer can be strained. Energies have no zero-point, thermal or spin–orbit terms, and none is a barrier. Each slab's energy had a search for lower electronic states, spin-polarised ones included (a lighter one in HSE06). Each gas is the lowest of a few shapes, in each functional's own lowest spin, which needn't be the measured ground state.", "starting_surface": "Hf₃₂H₁₆O₇₂, over 105.5 Å². The slab was cut from the bulk crystal, with 4 trilayers, of which the lowest is held. Water was split on it, at places that were sought with the learned potential PET-MAD and ranked in r²SCAN+rVV10. Its back has the same ending, which is held too.", "search": "Basin hopping with short anneals, on the learned potentials PET-MAD-XS and PET-MAD-S (1.6), which have no spin, tried 5,050 structures, with the added atoms on the surface, in its bonds and beneath it. The lowest structures on like materials and with other added elements were also tried here, first on a learned potential. The surface's own atoms could move, but none was added or lost beyond the exchange, which fixes only the net composition. A structure didn't count if a molecule had come off (but for a hydride that hydrogen bonds hold), if two like added atoms had bonded, if one lay among the held atoms, or if it stood over 6 Å above the starting top. DFT calculated 17 of them and relaxed 17, with PET-MAD-S choosing the optimiser's steps. The lowest in this cell needn't be the real surface's form, nor one that it can reach.", "known_errors": "This surface's values haven't been checked against measurements. On elemental metals, r²SCAN+rVV10 overbound 14 measured adatoms by a mean 12% of their bonds (0.41 eV), and RPBE erred by 5%. Against nine measured enthalpies of reactions among main-group gases, the bare electronic energies were off by a mean 2% (0.16 eV) in r²SCAN+rVV10, 8% in RPBE, 5% in rev-vdW-DF2 and 2% in HSE06. Against four of tungsten's fluorides, which also lack spin–orbit coupling, r²SCAN+rVV10 overbound by a mean 7% (0.9 eV). Removal energies haven't been checked against measurements, and aren't etch rates. They can jump by several eV between coverages, with how well the hole heals. Of about 1,600 whose remaining atoms another calculation also reached, a fifth were over 10% lower with the rest in its lowest known form. RPBE's removal energies can be far below the others'. In one test each on Si, TiN and HfO₂, relaxing the slabs in RPBE at its own volume raised them by 1, 5 and 19% (up to 0.65 eV), which closed under a fifth of that difference. A second search, twice as hard and from another seed, ended over 0.05 eV a cell above or below the first in 3 of 78 plain overlayers, and in 33 of 76 rebuilt layers. Those 33 differed by a median 3% of the mean reaction energy (0.04 eV), and four by over 10%. On the same structures and one k-point, VASP differed from our DFT code by a mean 0.7% in both 173 reaction energies (0.01 eV) and 100 removal energies (0.03 eV).", "lowest_structure_in_r²SCAN+rVV10": "The added atoms lie on the surface, and break none of its back bonds.", "reaction_energies_eV (negative is downhill)": [{"reaction": "OH(surface) + HCl(g) → Cl(surface) + H₂O(g)", "mean_from_the_starting_surface": {"r²SCAN+rVV10": 0.08, "RPBE": 0.12, "rev-vdW-DF2": 0.08, "HSE06": 0.08}, "methods_on_its_sign": "they agree"}, {"reaction": "OH(surface) + 1/2 Cl₂(g) → Cl(surface) + 1/2 O₂(g) + 1/2 H₂(g)", "mean_from_the_starting_surface": {"r²SCAN+rVV10": 1.6, "RPBE": 1.57, "rev-vdW-DF2": 1.65, "HSE06": 1.72}, "methods_on_its_sign": "they agree"}], "the_modified_layer": {"about": "All in r²SCAN+rVV10, as means over each group. For the surface's own atoms, two numbers are the values before and after the modification. Bonds are judged by distance. A back bond joins two of the starting surface's atoms, other than H and terminal groups, and counts as broken once it's 25% longer or another atom has gone into it. ICOHP (more negative for a stronger covalent bond, and not a bond energy) and the bond order ICOBI come from our DFT code's own, still provisional projection, and compare only between bonds of the same elements. Bader's charges are left out where their basins are in doubt. Löwdin's depend on the projection, and show only trends.", "added_atoms": [{"atoms": "1 Cl, bonded to 2 Hf", "height_over_those_Å": 1.92, "Bader_charge_e": -0.7, "Löwdin_charge_e": -0.33, "Cl–Hf": {"length_Å": 2.64, "range_Å": [2.54, 2.74], "ICOHP_eV": -3.02, "ICOBI": 0.45}}], "lowest_and_highest_added_atom_over_the_starting_top_Å": [0.12, 0.12], "mean_distance_to_the_nearest_like_added_atom_Å": {"Cl": 10.18}, "the_surface's_atoms": [{"atoms": "2 Hf, bonded to 1 Cl of the added atoms", "rise_Å": 0.0, "Bader_charge_e": [2.71, 2.67], "change_of_Löwdin_charge_e": -0.06, "back_bonds_an_atom": {"before": 6.5, "kept": 5.5, "lost_in_the_exchange": 1.0}, "kept_back_bonds": {"to": "O", "length_Å": [2.123, 2.111], "ICOHP_eV": [-4.76, -4.87], "ICOBI": [0.584, 0.602]}}], "broken_back_bonds_in_the_cell": 0}, "levels_eV": {"about": "The edges are the highest filled and lowest empty levels on the mesh, from the vacuum over the top face. The whole slab's are often states of its untreated back, so the upper half's take only levels with a third or more of their weight above about the starting slab's middle, and can jump by 1 eV or more as a level crosses that share. They are a thin slab's, which may be surface states, and aren't the bulk's ionisation energy or electron affinity.", "edges": {"r²SCAN+rVV10": {"before": {"whole_slab": [-7.09, -2.26], "upper_half": [-7.09, -2.26]}, "after": {"whole_slab": [-7.13, -2.61], "upper_half": [-7.13, -2.61]}}, "HSE06": {"before": {"whole_slab": [-7.82, -1.85], "upper_half": [-7.85, -1.85]}, "after": {"whole_slab": [-7.79, -2.2], "upper_half": [-7.79, -2.2]}}}, "rise_of_the_vacuum_level_over_the_held_atoms'_potential": {"r²SCAN+rVV10": 0.34, "RPBE": 0.34, "rev-vdW-DF2": 0.32, "HSE06": 0.34}}, "other_structures": {"others_that_r²SCAN+rVV10_relaxed_to_within_0.01_to_0.2_eV_a_cell": 4, "some_with_other_sites_or_bonds (which needn't be the next lowest)": [{"r²SCAN+rVV10_energy_above_this_one_eV_a_cell": -0.01, "added_atoms": "1 Cl bonded to 1 Hf. Broken bonds of the surface's own: 0."}, {"r²SCAN+rVV10_energy_above_this_one_eV_a_cell": 0.35, "added_atoms": "1 Cl bonded to 1 Hf. Broken bonds of the surface's own: 1."}]}, "structure": {"about": "Relaxed in r²SCAN+rVV10, in Cartesian Å, and without its 76 deepest atoms.", "cell": [[10.179, 0.0, 0.0], [0.0, 10.368, 0.0], [0.0, 0.0, 31.0]], "added": ["Cl 3.13 3.77 13.59"], "others": ["H 8.52 3.21 13.51", "H 8.53 8.40 13.48", "H 3.45 8.38 13.48", "O 8.01 9.04 13.00", "O 8.02 3.85 12.99", "O 2.93 9.02 12.99", "H 6.19 10.19 12.81", "H 6.24 5.02 12.75", "H 1.13 5.04 12.73", "H 1.11 10.22 12.73", "O 7.52 6.50 12.72", "O 7.50 1.30 12.72", "O 2.39 6.48 12.70", "O 2.31 1.21 12.67", "O 5.58 9.58 12.34", "O 0.48 9.58 12.32", "O 0.51 4.40 12.32", "O 5.67 4.47 12.18", "Hf 3.79 5.44 11.79", "Hf 3.75 0.21 11.79", "Hf 8.84 0.21 11.79", "Hf 8.84 5.39 11.79", "Hf 6.78 7.95 11.55", "Hf 1.65 2.72 11.54", "Hf 1.68 7.95 11.54", "Hf 6.78 2.75 11.53", "O 4.99 6.99 11.28", "O 5.01 1.75 11.26", "O 10.10 6.93 11.26", "O 10.08 1.76 11.25", "O 3.17 3.94 10.54", "O 8.27 9.12 10.44", "O 3.18 9.14 10.43", "O 8.28 3.94 10.43", "O 7.80 6.46 10.17", "O 2.74 6.46 10.17", "O 7.81 1.27 10.16", "O 2.71 1.28 10.16", "O 5.96 8.69 9.62", "O 0.88 3.48 9.61", "O 0.87 8.68 9.61", "O 5.97 3.48 9.60"]}, "run_times": ["r²SCAN+rVV10 relaxation of the starting surface in our DFT code, with other functionals' single points (120 atoms): 681 s on 16 vCPUs (AMD EPYC).", "r²SCAN+rVV10 relaxations of a gas in our DFT code, with other functionals' single points, 5 runs (2 to 3 atoms): 29 to 800 s each on 8 vCPUs (AMD EPYC).", "relaxations with the treatment undone, on the learned potential PET-MAD-S (1.6): 225 s on 16 vCPUs (AMD EPYC).", "HSE06 single points in our DFT code, from r²SCAN+rVV10's states, 2 runs (119 to 120 atoms): 51 to 62 s each on one H200.", "basin hopping on the learned potentials PET-MAD-XS and PET-MAD-S (1.6), 2 runs (119 atoms): 1,202 to 1,845 s each on 16 vCPUs (AMD EPYC, Intel Xeon).", "r²SCAN+rVV10 relaxations of a coverage's candidates in our DFT code, with other functionals' single points, 2 runs (119 atoms): 1,389 to 3,394 s each on 16 vCPUs (AMD EPYC, Intel Xeon).", "relaxations with a learned potential, and not DFT, 2 runs (119 atoms): 2 s each on one shared H100.", "a look for atoms to remove, on the learned potential PET-MAD-S (1.6): 1 s on 16 vCPUs (AMD EPYC)."]}